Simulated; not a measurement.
{"formula": "Ta2VRh", "space_group": "P4/mmm", "property": "plasma frequency and Fermi velocity", "method": {"name": "r²SCAN", "program": "The DFT code and BoltzTraP2 26.3.1", "known_error": "In our tests on 28 metals, its plasma frequencies missed the measured ones by 13% in the median and were mostly too high, most of all in the magnets Fe and FeSn, at 1.7 and 2.6 times the measured."}, "notes": ["BoltzTraP2 interpolated the bands from 726 irreducible k-points. The sums over the Fermi surface are at 300 K, without spin–orbit coupling. The plasma frequency is Drude's, unscreened. All electrons are taken to have one mean free path λ, which isn't calculated. Correlations that make electrons heavier are left out.", "These are the figures of the magnetic order that is given, and can change much with that order."], "caution": "The crystal's structure or ground state is in some doubt; see the notes after the results.", "values": {"plasma_frequency_eV": 4.58, "rms_fermi_velocity_1e5_m_per_s": 3.96, "resistivity_times_mean_free_path_1e-16_ohm_m2": 10.4, "lowest_plasma_frequency_eV": 3.66, "highest_plasma_frequency_eV": 4.97, "resistivity_times_mean_free_path_along_best_axis_1e-16_ohm_m2": 8.8, "resistivity_times_mean_free_path_along_worst_axis_1e-16_ohm_m2": 16.0, "spin_polarisation_of_current_percent": -13}, "structure": {"cell": {"a": 3.15, "c": 6.31}, "sites": [["Ta", "2g", 0, 0, 0.2417], ["V", "1c", 0.5, 0.5, 0], ["Rh", "1d", 0.5, 0.5, 0.5]], "relaxed_in": "r²SCAN", "starting_structure": "a calculated one from the Alexandria database"}, "ground_state": {"method": "r²SCAN", "program": "dft", "energy_above_hull_meV_per_atom": 36, "magnetic_order": "ferromagnetic", "kind_of_order_is_decided_in_this_method": false}, "notes_on_the_results": {"notes": ["The plasma frequency is 4.97 eV in the ab plane and 3.66 along c, with a root mean square of 4.58.", "The resistivity times λ is 8.80 × 10⁻¹⁶ Ω m² in the ab plane and 16.0 along c, with a harmonic mean of 10.4.", "The mean plasma frequency is 3.02 eV for the majority spin and 3.44 eV for the minority spin, which add in squares. In these sums the two spins have 0.47 and 0.33 states per eV and atom, with root-mean-square velocities of 3.40 and 4.63 × 10⁵ m/s. With one relaxation time, the current's spin polarisation is 13%, in favour of the minority spin.", "The remaining notes are on the crystal's structure and ground state.", "The magnetic order is undecided, since the lowest states are too close to rank with confidence. DFT often gives a metal weak moments that the real one lacks, so this one's may not be real."]}, "run_times": {"this_property": ["r²SCAN single point with band energies, 5 runs (4 atoms, 3,388 k-points, spin-polarised): from 12 s (bands at 320 k-points) to 15 s (bands at 726 k-points) on 16 vCPUs (AMD EPYC), summing to 66 s.", "BoltzTraP2, band interpolation and Boltzmann transport, 3 runs (4 atoms, 10 bands): from 8 s (126 irreducible k-points) to 14 s (726 irreducible k-points) on 4 vCPUs (AMD EPYC), summing to 32 s.", "Together these used 20 vCPU-minutes."]}}